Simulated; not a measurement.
{"material": "amorphous Sb₃₅Ge₂₅Se₄₀", "family": "selector and phase-change alloys", "design": {"base": "Ge", "second": "Sb", "second_percent": 35, "third": "Se", "third_percent": 40, "fourth": null, "fourth_percent": 0}, "nominal_atomic_percent": {"Ge": 25.0, "Sb": 35.0, "Se": 40.0}, "method": "One cell of this glass, which learned potentials quenched from the melt and DFT then relaxed. One cell's values scatter about the glass's. The melts were cooled under a load, which was chosen to bring six trial glasses near their measured densities. So fast a quench leaves more disorder than a real glass has, and the composition may really crystallise or unmix. VASP then calculated the cells in r²SCAN+rVV10 at one k-point, without spin. A learned potential proposes how the ions follow a strain or a field, and directions in which it slides are pinned. That can leave one cell's modulus a fifth too high. The moduli are Voigt's averages, an upper bound. Neighbours are counted within 0.4 Å of the sum of their covalent radii but not across four-membered rings, and their means are over the atoms. The mean bond length averages each kind of bond's median. The formation energy is from the elements' crystals and molecules, with no correction. The electrons' responses are plain r²SCAN's. The spectrum is of independent electrons on a finer mesh, with the empty bands raised by HSE06's shift. Tauc's line is fitted where α is 100,000 to 400,000 per cm. The index is at 1550 nm, from that spectrum alone. The index leaves out the defects' absorption, below the Tauc gap or under 0.25 eV in r²SCAN. A nearly gapless cell's index can be a fifth from the others'.", "check_against_measurements": {"summary": "Against measurements on chalcogenide films and glasses, this method's mean error, and its root-mean-square error in a change, were: density 3% low and 4% (32 cases, and 1 with no value); Young's modulus 14% low and 20% (32 cases); index 7% high and 11% (18 cases); dielectric constant κ 4% high and 24% (8 cases, and 2 with no value); Tauc gap 22% low and 29% (27 cases). Over amorphous materials of all sorts, they were 1% high and 2% for 50 bond lengths, and 1% high and 13% for 53 coordination numbers. Between like materials the Tauc gap did no better than predicting no change. There were too few cases to judge dielectric constant κ. No formation energy or thermal conductivity was compared.", "properties": {"density": {"bar": "met", "least_change_taken_as_resolved": "10%"}, "Young's modulus": {"bar": "missed, with an error in a change of 20%, against a bar of 13% and 44% for predicting no change", "least_change_taken_as_resolved": "22%"}, "refractive index": {"bar": "missed, with an error in a change of 11%, against a bar of 3.5% and 22% for predicting no change", "least_change_taken_as_resolved": "13%"}, "mean bond length": {"bar": "missed, with an error in a change of 2.7% among films, against a bar of 2% and 22% for predicting no change", "least_change_taken_as_resolved": "4%"}, "mean coordination number": {"bar": "missed, with an error in a change of 13% (15% among films), against a bar of 10% and 69% for predicting no change", "least_change_taken_as_resolved": "17%"}}, "failed": {"Tauc gap, between like materials": "an error in a change of 29%, against a bar of 9% and 24% for predicting no change"}}, "atoms_in_the_cell": {"Ge": 26, "Sb": 36, "Se": 41}, "density_g_per_cm3": 5.253, "youngs_modulus_gpa": 28.224, "mean_coordination": 2.99, "mean_bond_length_angstrom": 2.63, "formation_energy_ev_per_atom": -0.054, "bulk_modulus_gpa": 22.286, "shear_modulus_gpa": 10.948, "failures": [], "structure_from_the_learned_potential": {"cubic_cell_side_angstrom": 14.377, "positions_angstrom": {"Ge": [[9.0, 4.023, 7.97], [10.126, 4.979, 3.496], [1.596, 3.657, 14.04], [11.169, 7.984, 4.172], [7.47, 5.111, 14.361], [2.209, 5.965, 9.251], [11.567, 1.269, 4.439], [6.765, 10.532, 7.165], [8.163, 0.667, 14.282], [7.164, 12.605, 8.551], [1.197, 4.086, 10.437], [9.995, 2.13, 0.783], [6.966, 2.075, 2.949], [3.224, 2.833, 10.843], [1.423, 0.731, 8.177], [7.458, 7.41, 6.399], [2.183, 11.234, 1.121], [8.484, 3.835, 1.934], [3.54, 12.22, 9.404], [8.596, 6.594, 10.337], [11.806, 2.983, 13.551], [8.877, 4.963, 12.292], [8.82, 2.658, 11.317], [1.27, 11.603, 6.564], [14.213, 10.496, 11.388], [0.77, 12.4, 12.738]], "Sb": [[9.285, 9.089, 14.104], [11.287, 4.635, 9.27], [5.138, 2.632, 4.868], [3.857, 4.781, 3.227], [2.479, 1.307, 4.81], [11.637, 13.561, 11.911], [9.604, 0.942, 6.25], [9.966, 13.117, 9.226], [1.227, 3.658, 3.816], [13.933, 3.383, 1.376], [2.859, 1.444, 13.087], [7.161, 7.915, 3.425], [12.766, 12.317, 6.436], [12.91, 3.318, 7.143], [2.542, 0.519, 2.062], [13.615, 8.625, 5.161], [3.335, 5.571, 0.434], [4.862, 9.339, 13.545], [8.266, 11.246, 1.398], [5.243, 3.699, 13.875], [5.781, 13.533, 4.769], [4.651, 9.082, 4.508], [7.918, 10.378, 11.892], [0.445, 5.252, 6.105], [5.211, 4.576, 11.125], [12.822, 11.074, 3.792], [14.038, 0.522, 1.437], [6.901, 7.703, 0.479], [14.295, 0.557, 12.916], [13.48, 8.864, 0.198], [10.974, 0.034, 2.156], [10.185, 10.321, 10.029], [3.166, 4.706, 7.058], [0.731, 10.001, 8.851], [8.387, 0.039, 3.841], [3.137, 8.798, 1.558]], "Se": [[5.6, 12.793, 10.385], [0.661, 8.564, 12.564], [2.553, 12.524, 3.061], [13.622, 0.456, 5.242], [3.138, 6.787, 4.737], [0.205, 4.803, 12.44], [3.653, 6.685, 11.007], [3.475, 12.515, 7.038], [12.562, 9.592, 7.373], [10.077, 12.457, 6.602], [10.702, 7.188, 9.377], [6.806, 11.117, 4.812], [5.169, 8.703, 7.14], [10.341, 10.221, 3.743], [11.1, 6.728, 2.12], [8.518, 3.409, 5.754], [8.962, 12.802, 13.794], [6.947, 8.223, 10.758], [0.384, 7.411, 8.76], [8.786, 9.278, 7.274], [14.174, 11.487, 0.57], [9.962, 6.332, 5.5], [1.86, 9.737, 5.235], [7.166, 1.208, 12.193], [11.109, 1.908, 11.379], [1.833, 13.638, 10.237], [11.889, 10.648, 12.11], [12.709, 13.359, 9.545], [3.096, 10.011, 10.091], [0.675, 7.748, 1.888], [6.168, 0.539, 1.237], [11.091, 5.274, 13.026], [5.63, 11.065, 0.968], [7.313, 5.734, 8.416], [3.058, 12.177, 13.475], [6.573, 5.462, 3.457], [12.051, 3.634, 4.125], [14.181, 2.393, 9.393], [6.367, 0.032, 7.116], [7.961, 2.242, 9.161], [3.489, 2.157, 8.534]]}}, "structure_relaxed_by_dft": {"cubic_cell_side_angstrom": 14.432, "positions_angstrom": {"Ge": [[8.986, 4.004, 7.899], [10.046, 4.927, 3.561], [1.493, 3.884, 14.055], [11.599, 7.899, 3.854], [7.527, 5.127, 14.401], [2.235, 6.15, 9.099], [11.482, 1.174, 4.409], [7.016, 10.507, 7.182], [8.073, 0.694, 14.363], [7.358, 12.514, 8.654], [1.265, 4.189, 10.311], [9.969, 2.117, 0.775], [6.914, 2.114, 2.994], [3.22, 2.858, 10.816], [1.527, 0.616, 8.304], [7.777, 7.415, 6.324], [1.859, 11.194, 1.11], [8.451, 3.802, 1.96], [3.665, 12.127, 9.547], [8.639, 6.573, 10.337], [11.765, 2.961, 13.551], [8.884, 4.942, 12.286], [8.761, 2.637, 11.339], [1.301, 11.745, 6.68], [14.24, 10.587, 11.503], [0.876, 12.688, 12.387]], "Sb": [[9.276, 9.125, 14.24], [11.28, 4.538, 9.225], [5.082, 2.317, 4.983], [3.973, 4.839, 3.122], [2.341, 1.366, 4.679], [11.491, 13.546, 12.124], [9.547, 0.812, 6.284], [10.096, 13.117, 9.501], [1.235, 3.771, 3.671], [13.88, 3.498, 1.379], [2.729, 1.643, 13.161], [7.321, 8.005, 3.346], [12.717, 12.403, 6.605], [12.932, 3.118, 7.113], [2.52, 0.367, 2.009], [13.926, 8.758, 5.415], [3.271, 5.786, 0.415], [4.788, 9.571, 13.731], [8.275, 11.309, 1.471], [5.199, 3.874, 13.931], [5.678, 13.753, 4.923], [5.009, 9.439, 4.473], [7.994, 10.328, 11.936], [0.291, 5.149, 5.999], [5.238, 4.575, 11.128], [13.155, 11.23, 3.978], [14.058, 0.627, 1.338], [6.874, 7.726, 0.462], [14.32, 0.746, 12.888], [13.425, 8.856, 0.18], [11.005, 14.413, 2.078], [10.293, 10.279, 10.104], [3.107, 4.987, 6.789], [0.661, 10.147, 8.98], [8.316, 0.018, 3.821], [2.998, 8.829, 1.598]], "Se": [[5.764, 12.567, 10.489], [0.722, 8.707, 12.693], [2.306, 12.472, 3.085], [13.58, 0.486, 5.285], [3.253, 6.787, 4.758], [0.211, 4.95, 12.284], [3.774, 6.744, 10.848], [3.529, 12.606, 7.227], [12.633, 9.731, 7.549], [10.118, 12.503, 6.456], [10.786, 7.093, 9.4], [7.076, 11.152, 4.858], [5.343, 8.76, 7.038], [10.851, 10.183, 3.326], [10.981, 6.526, 1.962], [8.457, 3.37, 5.702], [8.77, 12.836, 13.867], [6.976, 8.203, 10.809], [0.322, 7.559, 8.93], [9.032, 9.25, 7.348], [13.952, 11.423, 0.62], [10.184, 6.467, 5.438], [1.988, 9.682, 5.716], [7.081, 1.233, 12.258], [11.021, 1.81, 11.442], [2.218, 13.776, 10.576], [11.911, 10.657, 12.234], [12.802, 13.424, 9.851], [3.062, 9.973, 10.208], [0.55, 7.774, 1.947], [6.063, 0.615, 1.259], [11.118, 5.244, 12.977], [5.583, 11.076, 1.244], [7.385, 5.774, 8.359], [2.909, 12.265, 13.669], [6.601, 5.581, 3.509], [11.969, 3.549, 4.145], [14.311, 2.397, 9.38], [6.607, 14.38, 7.243], [7.879, 2.295, 9.181], [3.626, 1.874, 8.68]]}}, "run_times": ["melt and quench on a learned NEP in LAMMPS, and an anneal on PET-MAD-S 1.6, 6 runs (97 to 103 atoms): 1,069 to 1,158 s each on 4 vCPUs (AMD EPYC).", "r²SCAN+rVV10 relaxation in VASP, 6 runs (97 to 103 atoms): 406 to 969 s each on 16 vCPUs (AMD EPYC, Intel Xeon).", "r²SCAN response to a field in VASP, with no result, 2 runs: 145 to 5,416 s each on 16 vCPUs (Intel Xeon).", "r²SCAN+rVV10 elastic constants in VASP, 6 runs (97 to 103 atoms): 554 to 1,429 s each on 16 vCPUs (AMD EPYC, Intel Xeon).", "HSE06 levels in VASP, 4 runs (97 to 103 atoms): 136 to 205 s each on 16 vCPUs (AMD EPYC, Intel Xeon).", "r²SCAN optical spectrum in VASP, 4 runs (97 to 103 atoms): 341 to 523 s each on 16 vCPUs (AMD EPYC, Intel Xeon).", "r²SCAN response to a field in VASP, 2 runs (103 atoms): 1,503 to 2,005 s each on 16 vCPUs (AMD EPYC).", "r²SCAN+rVV10 force constants in VASP, 2 runs (103 atoms): 646 to 710 s each on 16 vCPUs (AMD EPYC)."]}